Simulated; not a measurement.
{"formula": "MnSi4P4", "space_group": "P1", "property": "electric field gradients and quadrupole couplings", "method": {"name": "r²SCAN", "program": "dft", "known_error": "In our tests on 74 crystals, none a known magnet or with a U, 83 quadrupole couplings lay typically 10% from the measured ones, but small ones can be far off, and in four salts with nearly degenerate d orbitals Fe's Mössbauer splittings were mostly 1.6 to 3 times too large."}, "notes": ["The gradients are for atoms at rest. Vzz is the tensor's principal value of largest size. A coupling is the size of eQVzz/h, for the isotope's tabulated quadrupole moment Q (Stone, IAEA, INDC(NDS)-0833, 2021). A site's number counts its element's sites in the structure's order.", "The gradients are those of the magnetic state, whose order, uneven filling of the orbitals or slight distortion can give a site a gradient or an asymmetry that the structure's symmetry forbids. Where it makes a site's atoms differ, the largest is given. An NQR line leaves out the hyperfine field of that order, which would split it.", "The remaining notes are on the crystal's structure and ground state.", "r²SCAN can give a metal moments that are too large, or that the real one lacks, and can choose the wrong order."], "caution": "Some of these results are doubtful; see the notes after them.", "structure": {"cell": {"a": 4.923, "b": 5.604, "c": 6.11, "alpha": 85.63, "beta": 68.17, "gamma": 70.49}, "sites": [["Mn", "1a", 0, 0, 0], ["Si", "1a", 0.2377, 0.3352, 0.4303], ["Si", "1a", 0.3497, 0.593, 0.8815], ["Si", "1a", 0.6796, 0.7691, 0.2158], ["Si", "1a", 0.8438, 0.966, 0.6919], ["P", "1a", 0.1593, 0.0081, 0.3102], ["P", "1a", 0.3332, 0.2175, 0.7633], ["P", "1a", 0.6282, 0.3987, 0.1169], ["P", "1a", 0.7643, 0.6363, 0.561]], "relaxed_in": "r²SCAN", "starting_structure": "a calculated one from the Alexandria database"}, "values": {"sites": {"Mn": {"Vzz_1e21_V_per_m2": -2.48, "asymmetry": 0.82, "Vzz_axis": "at 39° to its shortest bond (to P)", "isotope": "55Mn", "quadrupole_coupling_size_MHz": 19.8, "highest_NQR_line_MHz": 5.39}, "Si1": {"Vzz_1e21_V_per_m2": 1.55, "asymmetry": 0.36}, "Si2": {"Vzz_1e21_V_per_m2": -5.44, "asymmetry": 0.32}, "Si3": {"Vzz_1e21_V_per_m2": -4.92, "asymmetry": 0.23}, "Si4": {"Vzz_1e21_V_per_m2": -5.03, "asymmetry": 0.22}, "P1": {"Vzz_1e21_V_per_m2": -3.32, "asymmetry": 0.26}, "P2": {"Vzz_1e21_V_per_m2": -3.61, "asymmetry": 0.31}, "P3": {"Vzz_1e21_V_per_m2": -4.0, "asymmetry": 0.7}, "P4": {"Vzz_1e21_V_per_m2": 2.08, "asymmetry": 0.59}}}, "ground_state": {"method": "r²SCAN", "program": "dft", "energy_above_hull_meV_per_atom": 33, "magnetic_order": "ferromagnetic"}, "notes_on_the_results": {"notes": ["By Löwdin's projections, Mn's d orbitals hold 6.07 electrons, and dxy + dx²−y² − (dxz + dyz)/2 − dz² is −0.13, with z along the axis of Vzz. These counts move charge from anions to cations, so they compare only between sites with like neighbours, and to about 0.03 electron. A positive imbalance makes Vzz more positive, but uneven p orbitals, which aren't counted, often outweigh it.", "At Si1, Si2, Si3, Si4, P1, P2, P3 and P4, a coarser mesh of k-points may change the gradient by up to a quarter, or by 0.04 × 10²¹ V/m² where it is small.", "Where the asymmetry is near 1, Vzz's sign and axis say little."]}, "run_times": {"this_property": ["r²SCAN single point with electric field gradients, 2 runs (9 atoms, spin-polarised): 2.3 min (1,404 k-points) and 5.1 min (3,060 k-points) on 16 vCPUs (AMD EPYC).", "r²SCAN single point (9 atoms, 640 k-points, spin-polarised): 89 s on 16 vCPUs (AMD EPYC).", "Together these used 2.4 vCPU-hours."]}}